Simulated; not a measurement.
{"formula": "TlPu2Br6", "space_group": "P-31m", "property": "refractive index and optical absorption", "method": {"name": "r²SCAN+rVV10 by independent particles, moved to HSE06's gap, without excitons, local fields, phonons or spin–orbit coupling", "program": "dft", "known_error": "We have no test on magnets, and in our tests on 54 other crystals with direct gaps over 1.2 eV, it missed the refractive index measured below the gap by 3% on average."}, "notes": ["Spin–orbit coupling, which is left out, splits a partly filled f shell, and may change the gap and this spectrum markedly.", "The onsets share the error of HSE06's gap. We have no test on such magnets, and in our tests on four magnetic dioxides of actinides HSE06 missed the measured gap by 0.3 eV on average.", "The remaining notes are on the crystal's structure and ground state.", "A partly filled 5f shell has several states in r²SCAN, and a calculation can end in one that is up to 0.1 eV per atom above the lowest, with another gap and another ranking of the magnetic orders.", "r²SCAN puts the filled 5f levels of plutonium too high and the empty ones too low, so the real gap may be much wider than r²SCAN's, as it was by 1.5 to 2 eV in our tests of three dioxides.", "r²SCAN+rVV10 can choose the wrong magnetic order, or give one to a crystal that really has none."], "caution": "Some of these results are doubtful; see the notes after them.", "values": {"refractive_index_at_long_wavelengths": 2.46, "electronic_permittivity": 6.06, "refractive_index_at_589_nm": 2.07, "refractive_index_at_589_nm_by_polarisation": {"across c": 2.04, "along c": 2.12}, "birefringence_at_long_wavelengths": 1.232, "birefringence_at_589_nm": 0.228, "abbe_number": null, "onset_of_direct_absorption_at_1_per_μm_eV": 0.65, "onset_above_band_gap_eV": 0.0, "onset_of_direct_absorption_at_10_per_μm_eV": 0.65, "direct_absorption_at_589_nm_per_μm": 0.51, "efficiency_of_an_ideal_solar_cell_0.5_μm_thick_by_direct_absorption_percent": 7.5}, "structure": {"cell": {"a": 7.577, "c": 6.811}, "sites": [["Tl", "1a", 0, 0, 0], ["Pu", "2d", "1/3", "2/3", 0.5], ["Br", "6k", 0.3679, 0, 0.2527]], "relaxed_in": "r²SCAN+rVV10", "starting_structure": "a calculated one from the Alexandria database"}, "ground_state": {"method": "r²SCAN+rVV10", "program": "dft", "energy_above_hull_meV_per_atom": 48, "magnetic_order": "antiferromagnetic", "kind_of_order_is_decided_in_this_method": false}, "notes_on_the_results": {"notes": ["Every transition is moved up by 0.36 eV, which makes the least direct gap 0.65 eV, as in HSE06. That is also its band gap.", "The transition across r²SCAN+rVV10's least direct gap is weak: its Kane energy 2|p|²/m is 0.04 eV, as a mean over polarisations (0.06 across c and 0.00 along c). No transition at that point up to 3.0 eV higher has a mean Kane energy of 1 eV. But absorption is strong just above that gap, so the transition across the least direct gap doesn't describe the edge.", "Some polarisation reaches 1 per μm at 0.65 eV, but from 1.40 to 2.25 eV none does, and only at 2.40 eV do they all. By axis, it is first reached at 0.65 eV across c and 2.26 eV along c. In between, the strongest absorption falls back to 0.00 per μm, at 1.25 eV.", "Up to 8 eV, the mean ε₂, smoothed by 0.1 eV, has peaks of 1.1 at 2.8 eV, 1.2 at 3.2 eV, 2.9 at 5.3 eV and 5.7 at 6.5 eV.", "Light of 589 nm lies above the direct gap, so the index there is the real part of a complex one, which we haven't tested and which can change fast with the wavelength. The mean index rises by 0.0636 from 656 to 486 nm, for an Abbe number of 16.8, which doesn't count, since the crystal absorbs at or near those wavelengths.", "Sunlight (AM1.5G) offers 61.1 mA/cm² above the band gap of 0.65 eV, of which a film 500 nm thick on a mirror, with no reflection at its front, absorbs 23.2. With only the radiative loss of a perfect absorber with that gap, a film's efficiency would be 7.5%. That is as uncertain as the absorption near the edge.", "The shift exceeds the gap that it corrects, so the strength of the absorption near the edge is uncertain. Where that absorption is strong, the index is uncertain too, even at long wavelengths. In a magnet one shift for all transitions is crude, and those within an ion's own shell, which colour many such crystals, are missing. Its magnetic order, with its orbitals, has less symmetry than the given structure, and so adds to any difference between polarisations. Domains, or warmth, would average that part out. With Tl and Pu, spin–orbit coupling could lower the edge by anything from almost nothing to about 1.2 eV, and no value from this spectrum is corrected for that. If p, d or f levels of Tl and Pu form a band edge, spin–orbit coupling mixes them, which can brighten a weak or forbidden transition, though not one that parity forbids, and can shrink the spread between polarisations. r²SCAN+rVV10 misplaces the f levels of Pu, so the transitions from or to them are unreliable.", "The order of its spins splits polarisations that the given structure makes alike, so the spread of the onsets is unsure, and the birefringence may owe something to that order.", "A weaker band lies below the main absorption, and the onset at 1 per μm may be either's.", "The remaining notes are on the crystal's structure and ground state.", "The ground state's moments on plutonium are the spins alone, without the orbital moments that spin–orbit coupling brings. The real moments on plutonium, and their order, may be quite different, or they may vanish.", "The magnetic order is undecided, since the states that were compared may fill their orbitals differently.", "In its magnetic order, a distortion strains the crystal by up to 2.0% and shifts atoms by up to 0.06 Å, which is averaged out in the structure that is given."]}, "run_times": {"this_property": ["HSE06 single point with band energies, 3 runs (18 atoms, 12 k-points, spin-polarised): from 4.5 min to 94 min (both of those: bands at 4 k-points) on 32 vCPUs (AMD EPYC), summing to 1.8 h.", "PBEsol+U single point, 2 runs (18 atoms, 6 k-points, spin-polarised): 36 to 64 s each on 4 vCPUs (AMD EPYC).", "PBEsol+U search for the lowest filling of the orbitals (18 atoms, 6 k-points, spin-polarised, light settings): 7.2 min on 4 vCPUs (AMD EPYC).", "r²SCAN+rVV10 single point with independent-particle optics, 2 runs (18 atoms, 75 k-points, spin-polarised): 1.8 min (1 k-point for the optics, 73 empty bands) and 28 min (162 empty bands, k·p interpolation between the k-points) on 16 vCPUs (AMD EPYC).", "Together these used 67 vCPU-hours."]}}